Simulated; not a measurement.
{"material": "amorphous SiO₂/largely crystalline HfO₂ with an oxide layer of 50% Dy and 50% Nb", "family": "dipole layers between amorphous silica and largely crystalline hafnia", "design": {"dopant": "Dy", "codopant": "Nb", "share": 50}, "added_cations_1e14_per_cm2": {"Dy": 3.63, "Nb": 3.63}, "method": "Learned potentials made this structure. NEP89 quenched the two films, and PET-MAD relaxed them, and then, with every mass set to 25 u, melted the middle of the stack at 5000 K, held it at 3200 K for 4.5 ps, cooled it to 1400 K in 9 ps and then to 100 K, and relaxed it. r²SCAN in our DFT code at 500 eV (PAW, Γ point, dipole correction) then relaxed it for up to 12 steps, towards 0.12 eV/Å. Atoms tagged 0 stayed where the potentials put them, and those tagged 2 moved as one body. The undoped stacks' and crystalline oxides' values were calculated beforehand in our DFT code, with the same PAW files. A threshold shift is the vacuum step of a blank, which is the same stack with a layer of HfO₂, less this stack's. The learned potential is poor for open 4f shells, so it melted Y in place of Dy, and only the DFT relaxation tells the two apart. There Dy is trivalent, with its 4f electrons held in the core, so their levels are left out of the gap.", "check_against_measurements": "This method missed its check: for six elements, differences between mean shifts were 0.32 V off, where 0.25 was allowed and predicting no change gives 0.44. That supports a large change's direction, and not its size. The other quantities are unchecked. Measured with Dy alone, in other stacks: about −0.25 V from a 1 nm cap, of which an unknown share reached the interface (Van Elshocht et al., Journal of Vacuum Science and Technology B 27, 209, 2009). No measured shift was compared for Nb.", "limits": "There is no silicon channel, gate metal or fixed charge, and the layer was put at the interface by hand. The potentials have no explicit long-range electrostatics. PET-MAD's energies favour large dipoles more than r²SCAN's do, so it probably exaggerates differences between layers. The slab's free faces can set its gap. The melt's height is fixed by an assumed volume for each oxide, which the added thickness mostly repeats.", "note": "This is one small glass. Its step scatters from glass to glass by 0.6 to 1.2 V, depending on the layer, so only the mean of many is a prediction. A state's shares are as our DFT code divides it among the atoms, and another division would give other shares.", "caution": "Some of these results are doubtful; see the notes after them.", "zero_of_the_shifts": "The blank only adds HfO₂ to HfO₂, which should shift nothing, yet its vacuum step lies 0.26 ± 0.05 V from that of the stack with no layer, for an unknown cause. So the zero of these shifts is unsure by about that much, and those from the blank were mostly more negative than the measured ones.", "threshold_shift_of_all_cells_V": {"mean": -0.308, "standard_error": 0.074, "cells": 126, "mean_from_the_stack_with_no_layer": -0.041}, "r2SCAN": {"vacuum_step_hafnia_less_silica_eV": -1.337, "slab_gap_eV": 3.635, "highest_filled_state_shares": {"O": 0.95, "Si": 0.0, "Hf": 0.05, "Dy": 0.0, "Nb": 0.0}, "lowest_empty_state_shares": {"O": 0.37, "Si": 0.0, "Hf": 0.15, "Dy": 0.0, "Nb": 0.48}, "threshold_shift_V": 0.321, "largest_force_left_eV_per_angstrom": 0.096, "dopants": {"Dy": {"effective_coordination_number": 5.17, "oxygen_bond_angstrom": 2.271, "share_of_its_oxygens_on_Si": 0.81, "share_of_its_oxygens_on_Hf": 0.33}, "Nb": {"effective_coordination_number": 4.46, "oxygen_bond_angstrom": 1.917, "share_of_its_oxygens_on_Si": 0.3, "share_of_its_oxygens_on_Hf": 0.55}}, "Si_O_Si_bridges": 39, "oxygens_on_one_Si": 18, "O_O_bonds": 0}, "structure_from_the_learned_potentials": {"cell_angstrom": [10.5, 10.5, 29.0], "elements": "O Si O O O Si Si Si Si O O Si O O O O Si O O O O O O Si O Si O O O O O Si O O O O Si O O Si O O Si O Si Si O O O Si Si Si Si O Si Si O Si O O O Si Si O O O O O O O O O O Hf O O O Hf Hf Hf O O O Hf O O O O Hf Hf Hf Hf O Hf Hf O O O O O Hf Hf O O O Hf Hf Hf O O O O O O O Hf O O O O O O O Hf O O Hf Hf Hf O O Hf O O O O Hf O O O O O O Hf O O Dy Dy O Dy O O O O O Nb O Nb O O O Nb Nb Dy O O O O", "tags": "100111011111110000011000110101110111101010111000010100011101000001110001222211122121211111112122112221212221222211121112211212122111221122112212111111111111111111111111", "positions_angstrom": [[4.12, 9.421, 12.467], [4.524, 10.298, 5.694], [1.972, 4.996, 6.24], [3.213, 10.431, 9.734], [5.397, 8.797, 9.262], [4.095, 2.273, 14.802], [3.104, 3.962, 6.81], [0.863, 5.685, 11.19], [5.346, 8.489, 12.822], [1.062, 9.134, 9.449], [4.903, 7.196, 13.746], [1.649, 10.367, 10.302], [4.03, 2.332, 13.146], [6.191, 3.774, 12.831], [4.598, 0.019, 7.332], [3.506, 0.895, 5.031], [0.924, 6.164, 6.705], [7.426, 4.479, 6.087], [9.435, 8.549, 8.404], [0.033, 4.287, 11.044], [6.567, 9.228, 13.656], [1.912, 10.171, 6.636], [0.801, 6.593, 8.274], [9.848, 1.529, 6.038], [9.311, 6.654, 19.83], [3.93, 7.65, 14.982], [3.828, 8.836, 5.47], [9.452, 0.806, 12.276], [4.62, 3.964, 6.143], [3.985, 3.73, 15.477], [7.031, 6.557, 9.292], [0.173, 7.807, 9.172], [3.237, 8.404, 7.988], [5.508, 1.526, 15.151], [2.362, 7.753, 14.435], [10.232, 7.149, 14.653], [5.132, 2.772, 11.968], [7.57, 10.186, 7.287], [7.945, 5.864, 12.7], [2.565, 8.672, 6.514], [1.262, 9.893, 11.872], [9.697, 3.078, 6.445], [7.62, 4.408, 12.188], [6.162, 7.954, 11.464], [1.144, 6.604, 14.237], [2.15, 1.126, 5.914], [9.974, 0.565, 7.351], [9.91, 5.659, 6.321], [6.497, 2.114, 6.674], [3.677, 4.874, 9.862], [7.138, 0.727, 6.104], [10.281, 9.952, 12.8], [8.919, 4.444, 6.793], [8.658, 4.427, 8.411], [4.135, 9.626, 8.617], [7.292, 4.932, 9.153], [6.046, 1.504, 11.568], [5.763, 7.354, 9.966], [6.092, 4.233, 8.289], [0.941, 1.349, 10.307], [2.488, 2.455, 6.81], [8.942, 10.105, 8.169], [6.124, 3.7, 6.746], [1.508, 7.546, 6.031], [8.492, 1.073, 5.259], [7.356, 4.285, 10.605], [8.534, 0.11, 9.646], [0.031, 6.955, 10.56], [3.309, 4.565, 8.275], [6.03, 0.002, 5.158], [0.724, 1.404, 5.181], [4.356, 3.654, 10.777], [3.636, 2.761, 22.151], [5.387, 3.878, 22.433], [0.14, 5.288, 21.951], [5.38, 5.249, 23.902], [4.251, 4.612, 18.018], [7.033, 10.458, 19.787], [5.551, 3.024, 18.652], [7.139, 1.295, 23.542], [7.137, 0.038, 21.96], [1.976, 5.895, 18.056], [1.886, 10.499, 23.914], [6.156, 10.02, 15.842], [7.134, 8.012, 22.143], [3.082, 9.836, 18.084], [0.316, 8.567, 18.56], [7.286, 2.713, 17.583], [2.259, 8.029, 18.846], [3.743, 0.336, 19.816], [0.302, 5.209, 19.769], [2.13, 1.249, 17.42], [3.625, 5.289, 21.951], [8.686, 1.039, 17.198], [8.89, 3.877, 22.435], [8.883, 5.252, 23.902], [2.039, 9.347, 20.357], [4.222, 7.132, 18.972], [8.892, 10.499, 23.912], [5.387, 10.5, 23.915], [5.384, 9.13, 22.442], [3.43, 5.362, 19.833], [3.634, 0.037, 21.958], [6.545, 0.131, 17.754], [0.139, 2.762, 22.153], [3.63, 6.54, 23.536], [1.887, 3.879, 22.439], [0.081, 10.469, 19.634], [0.138, 0.04, 21.954], [0.133, 8.014, 22.146], [5.39, 2.442, 23.962], [1.879, 7.692, 23.966], [8.889, 4.218, 20.35], [5.381, 4.34, 20.275], [5.696, 1.54, 20.023], [3.638, 1.292, 23.542], [9.21, 2.743, 16.091], [7.039, 7.484, 18.974], [6.372, 8.017, 16.287], [1.89, 2.442, 23.969], [5.385, 7.69, 23.964], [0.21, 0.652, 17.571], [1.848, 6.669, 20.311], [7.132, 6.542, 23.531], [1.773, 1.183, 19.522], [7.13, 5.288, 21.947], [5.64, 6.706, 17.591], [8.885, 9.13, 22.438], [0.139, 1.291, 23.542], [8.809, 1.073, 19.278], [4.198, 9.236, 15.309], [7.559, 5.671, 20.018], [7.141, 2.763, 22.148], [8.88, 7.692, 23.963], [8.797, 9.298, 20.254], [1.926, 4.053, 20.274], [1.883, 9.13, 22.439], [3.632, 8.013, 22.152], [9.106, 8.871, 12.55], [6.852, 5.043, 18.172], [1.884, 5.25, 23.913], [8.888, 2.442, 23.969], [5.289, 9.485, 20.28], [0.133, 6.544, 23.536], [2.902, 1.29, 15.393], [3.954, 1.838, 18.264], [2.574, 10.155, 13.834], [7.543, 2.577, 14.52], [8.786, 6.552, 17.019], [7.52, 10.345, 11.457], [2.286, 5.352, 10.511], [1.648, 5.398, 15.215], [1.181, 6.061, 12.723], [1.141, 2.407, 12.939], [8.676, 9.435, 17.305], [10.498, 2.466, 11.677], [0.456, 10.061, 14.23], [8.917, 7.898, 18.24], [10.018, 4.513, 18.036], [7.849, 0.528, 15.367], [4.608, 6.226, 9.993], [8.467, 4.31, 16.989], [2.685, 4.717, 16.617], [8.234, 7.391, 14.105], [8.684, 3.229, 12.654], [4.025, 6.601, 16.21], [7.649, 4.704, 15.367], [1.803, 3.222, 17.121]]}, "structure_after_r2SCAN": {"cell_angstrom": [10.5, 10.5, 29.0], "elements": "O Si O O O Si Si Si Si O O Si O O O O Si O O O O O O Si O Si O O O O O Si O O O O Si O O Si O O Si O Si Si O O O Si Si Si Si O Si Si O Si O O O Si Si O O O O O O O O O O Hf O O O Hf Hf Hf O O O Hf O O O O Hf Hf Hf Hf O Hf Hf O O O O O Hf Hf O O O Hf Hf Hf O O O O O O O Hf O O O O O O O Hf O O Hf Hf Hf O O Hf O O O O Hf O O O O O O Hf O O Dy Dy O Dy O O O O O Nb O Nb O O O Nb Nb Dy O O O O", "tags": "100111011111110000011000110101110111101010111000010100011101000001110001222211122121211111112122112221212221222211121112211212122111221122112212111111111111111111111111", "positions_angstrom": [[4.26, 9.235, 12.189], [4.524, 10.298, 5.694], [1.972, 4.996, 6.24], [3.232, 10.47, 9.703], [5.433, 8.841, 9.186], [4.363, 2.098, 14.498], [3.104, 3.962, 6.81], [0.948, 5.686, 11.043], [5.509, 8.332, 12.56], [1.086, 9.167, 9.387], [5.073, 7.008, 13.421], [1.653, 10.424, 10.208], [4.205, 2.198, 12.873], [6.308, 3.803, 12.755], [4.598, 0.019, 7.332], [3.506, 0.895, 5.031], [0.924, 6.164, 6.705], [7.426, 4.479, 6.087], [9.435, 8.549, 8.404], [0.15, 4.327, 10.648], [6.658, 9.136, 13.423], [1.912, 10.171, 6.636], [0.801, 6.593, 8.274], [9.848, 1.529, 6.038], [9.67, 6.387, 19.401], [4.134, 7.438, 14.677], [3.828, 8.836, 5.47], [9.485, 0.96, 12.362], [4.62, 3.964, 6.143], [4.245, 3.562, 15.146], [7.082, 6.65, 8.942], [0.198, 7.837, 9.15], [3.237, 8.404, 7.988], [5.787, 1.365, 14.83], [2.575, 7.571, 14.122], [10.524, 7.236, 14.611], [5.334, 2.803, 11.819], [7.57, 10.186, 7.287], [8.005, 6.008, 12.817], [2.565, 8.672, 6.514], [1.308, 10.013, 11.797], [9.697, 3.078, 6.445], [7.673, 4.605, 12.179], [6.404, 7.9, 11.234], [1.292, 6.486, 14.083], [2.15, 1.126, 5.914], [9.974, 0.565, 7.351], [9.91, 5.659, 6.321], [6.497, 2.114, 6.674], [3.79, 4.91, 9.81], [7.138, 0.727, 6.104], [10.391, 10.112, 12.807], [8.919, 4.444, 6.793], [8.658, 4.427, 8.411], [4.135, 9.626, 8.617], [7.297, 5.022, 9.066], [6.35, 1.575, 11.502], [5.875, 7.381, 9.761], [6.092, 4.233, 8.289], [0.913, 1.368, 10.138], [2.488, 2.455, 6.81], [8.942, 10.105, 8.169], [6.124, 3.7, 6.746], [1.508, 7.546, 6.031], [8.492, 1.073, 5.259], [7.314, 4.664, 10.606], [8.611, 0.129, 9.646], [0.12, 7.02, 10.555], [3.309, 4.565, 8.275], [6.03, 0.002, 5.158], [0.724, 1.404, 5.181], [4.509, 3.676, 10.667], [4.018, 2.53, 21.759], [5.768, 3.646, 22.04], [0.521, 5.056, 21.558], [5.761, 5.017, 23.509], [4.564, 4.385, 17.651], [7.409, 10.238, 19.424], [5.902, 2.793, 18.272], [7.52, 1.063, 23.15], [7.518, -0.193, 21.568], [2.262, 5.659, 17.761], [2.267, 10.267, 23.522], [6.326, 9.865, 15.524], [7.515, 7.78, 21.751], [3.444, 9.608, 17.714], [0.66, 8.293, 18.172], [7.646, 2.39, 17.265], [2.608, 7.79, 18.473], [4.128, 0.1, 19.435], [0.672, 4.967, 19.342], [2.446, 1.037, 17.112], [4.006, 5.057, 21.559], [9.038, 0.715, 16.788], [9.271, 3.645, 22.043], [9.264, 5.02, 23.51], [2.397, 9.113, 19.964], [4.581, 6.895, 18.571], [9.273, 10.268, 23.52], [5.768, 10.268, 23.523], [5.765, 8.898, 22.05], [3.791, 5.149, 19.477], [4.015, -0.194, 21.566], [6.907, -0.174, 17.412], [0.52, 2.53, 21.761], [4.011, 6.308, 23.144], [2.268, 3.648, 22.047], [0.437, 10.192, 19.251], [0.52, -0.192, 21.562], [0.514, 7.782, 21.754], [5.772, 2.21, 23.57], [2.26, 7.461, 23.574], [9.26, 3.959, 19.949], [5.778, 4.124, 19.89], [6.063, 1.314, 19.64], [4.019, 1.061, 23.15], [9.524, 2.396, 15.682], [7.384, 7.185, 18.579], [6.647, 7.81, 15.893], [2.271, 2.21, 23.577], [5.766, 7.458, 23.572], [0.559, 0.359, 17.227], [2.242, 6.456, 19.974], [7.513, 6.311, 23.139], [2.129, 0.948, 19.168], [7.511, 5.056, 21.554], [5.981, 6.445, 17.201], [9.266, 8.898, 22.046], [0.52, 1.059, 23.15], [9.166, 0.796, 18.87], [4.388, 9.014, 15.042], [7.909, 5.372, 19.612], [7.522, 2.531, 21.756], [9.261, 7.46, 23.571], [9.159, 9.035, 19.856], [2.299, 3.827, 19.885], [2.264, 8.898, 22.047], [4.013, 7.781, 21.76], [9.265, 8.989, 12.558], [7.164, 4.731, 17.777], [2.265, 5.018, 23.52], [9.269, 2.211, 23.577], [5.664, 9.248, 19.897], [0.514, 6.312, 23.144], [3.206, 1.091, 15.091], [4.308, 1.605, 17.893], [2.76, 9.941, 13.634], [7.889, 2.256, 14.053], [8.968, 6.296, 16.561], [7.637, 10.277, 11.443], [2.458, 5.467, 10.525], [1.827, 5.258, 15.012], [1.088, 5.859, 12.63], [1.211, 2.651, 12.669], [9.054, 9.103, 16.824], [10.534, 2.591, 11.449], [0.658, 10.176, 14.19], [9.257, 7.597, 17.819], [10.319, 4.319, 17.604], [8.08, 0.209, 15.003], [4.739, 6.247, 9.864], [8.761, 3.962, 16.594], [2.968, 4.502, 16.293], [8.483, 7.526, 14.19], [8.82, 3.435, 12.375], [4.264, 6.388, 15.893], [7.902, 4.296, 15.014], [2.101, 2.999, 16.805]]}, "notes_on_the_results": {"known_limit": "Where our DFT code holds a lanthanide's 4f shell in the core, it uses pslibrary's PAW files with an added f projector. That projector was set by agreement with VASP, so a repeat in VASP isn't wholly independent. "}, "run_times": ["melt and quench of 2 cells with the learned potential PET-MAD, 64 runs (168 atoms): 1,987 to 5,715 s each on 4 vCPUs (AMD EPYC, Intel Xeon).", "r²SCAN relaxation in our DFT code, 127 runs (168 atoms): 121 to 622 s each on 16 vCPUs (AMD EPYC, Intel Xeon).", "HSE06 single point in our DFT code, 4 runs (168 atoms): 424 to 1,151 s each on 16 vCPUs (AMD EPYC, Intel Xeon)."]}